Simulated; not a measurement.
{"material": "perovskite SrTiO₃ with 1 Sc for Ti and 1 interstitial H in 8 formula units, in the lowest arrangement found, stress-free", "wanted": "its permittivity, soft modes and gap, as a capacitor's dielectric", "series": ["perovskite SrTiO₃ with 1 M for Ti and 1 interstitial H in 8 formula units, in the lowest arrangement found, stress-free: M changes", "perovskite SrTiO₃ with 1 Sc for Ti in 8 formula units, made neutral, in the lowest arrangement found, stress-free: what makes it neutral changes", "perovskite SrTiO₃ with n times 1 Sc for Ti and 1 interstitial H, in the lowest arrangement found, stress-free: the share changes", "perovskite ATiO₃ with 1 Sc for Ti and 1 interstitial H in 8 formula units, in the lowest arrangement found, stress-free: A changes", "perovskite SrMO₃ with 1 Sc for M and 1 interstitial H in 8 formula units, in the lowest arrangement found, stress-free: M changes"], "method": "Plane-wave PAW DFT in VASP 6.6.1 (a patched build, r10), at 0 K and without spin, in a neutral periodic cell, Sr₈Ti₇ScHO₂₄. It has a cutoff of 600 eV, mostly the GW potentials, a correction for Pulay stress, and 8 k-points, moved a quarter of a step off Γ. The learned potential PET-MAD relaxed all 4 distinct arrangements of the added and missing atoms. It then searched for distortions from 37 shaken starts, and PBEsol relaxed its lowest 3 minima and went on from the lowest. Each functional relaxed the atoms and the lattice itself, and went on downhill wherever a vibration at Γ was unstable, alone or with a strain, whose stiffness was taken from the learned potential. So only distortions with this cell's period were tried. Force constants are by central differences: along all 120 directions in PBEsol, and along the soft and polar ones (25 in r²SCAN+rVV10 and 29 in the LDA) in the others, with PBEsol's between the rest. Optical permittivities and Born charges are by perturbation theory, which VASP doesn't have for meta-GGAs. So each permittivity that is labelled r²SCAN+rVV10 has that functional's structure and forces, but PBEsol's optical part and Born charges on that structure. For fields of 1 MV/cm, the atoms are relaxed at fixed strain under the field's forces on their zero-field Born charges, with the symmetry that the field leaves. Gaps are on a finer mesh through Γ. A hybrid's is for the r²SCAN+rVV10 structure, as PBEsol's gap there plus the hybrid's change from it on a coarse mesh. The dielectric-dependent hybrid is PBE0 with its share of exact exchange set to 1 over PBEsol's mean optical permittivity there.", "definitions": "Permittivities are relative and at fixed strain, for one domain with classical ions at 0 K, and have no part from moving walls, hopping defects or carriers. a, b and c are the conventional axes of the ideal perovskite structure, as this cell deforms them. Where it shears them, values along a, b and c are along the three perpendicular directions that lie nearest to them. A mean is a third of the trace. A numerical range is for every force constant being 0.1 eV/Å² stiffer or softer, and a permittivity is given as over a value where a direction that carries a dipole is too flat to resolve. The permittivity between two fields is the change in electric displacement over the change in field, each applied to the relaxed cell. An axis's soft mode is the lowest transverse vibration that gives at least a tenth of the ions' permittivity along it, or else the one that gives most. Where several give about a tenth, a slight change in the forces can change which that is. A negative frequency is an imaginary one. A polar distortion is one that allows a polarisation which the ions on their ideal sites wouldn't, and may be only a dopant's off-centring. Shifts are from the nearest ideal sites, less the anions' mean shift. Their polarisation has no part from the electrons, and includes that of the atoms that move around a dopant or vacancy, which isn't ferroelectricity. Space groups hold within 0.012 Å, and coordinations are Hoppe's effective ones. A cell's framework is the bonds of the cations on Ti's sites, up to 1.3 times each one's mean length. The cell counts as its phase while it keeps most of the ideal framework's bonds, gains few others, and keeps roughly its shape, so it may be tilted, distorted, or rebuilt around a dopant.", "known_errors": ["Against measurements, where the first method is judged by marks that were set beforehand. In these checks alone, a cell with any polar distortion counts as having a 1/ε of 0, since none of the measured crystals is ferroelectric.", "1/ε of titanates and KTaO₃ at room temperature, in r²SCAN+rVV10, PBEsol and the LDA: 5 values are off by a mean 46%, 61% and 32%, or with signs −43%, −61% and −12% (mark 20%). That misses. Scored again afterwards, with each polar cell's own permittivity: 5 values are off by a mean 36%, 42% and 32%, or with signs −33%, −41% and −12%.", "1/ε of rutile, titanates and BaZrO₃ under 50 K, in r²SCAN+rVV10, PBEsol and the LDA: 6 values are off by a mean 32%, 49% and 31%, or with signs −27%, −49% and −2.7% (mark 20%). That misses.", "1/ε between undoped oxides or their axes, in r²SCAN+rVV10, PBEsol and the LDA: 20 changes are off by 23%, 24% and 26% of their mean size (mark 50%); the sign is right in 20, 20 and 20 of 20 (mark 80%). That passes. Scored again afterwards, with each polar cell's own permittivity: 20 changes are off by 24%, 26% and 26% of their mean size; the sign is right in 20, 19 and 20 of 20.", "1/ε with doping or alloying, in rutile, perovskites and MgO, where Al in rutile has only a sign, in r²SCAN+rVV10, PBEsol and the LDA: 7 changes are off by 132%, 122% and 136% of their mean size (mark 50%); the sign is right in 8, 5 and 7 of 10 (mark 80%). That misses. Scored again afterwards, with each polar cell's own permittivity: 7 changes are off by 62%, 72% and 63% of their mean size; the sign is right in 8, 6 and 7 of 10.", "Whether a crystal, alloy or strained film is ferroelectric when cold, in r²SCAN+rVV10, PBEsol and the LDA: it's right in 17, 15 and 17 of 19 (mark 80%). That passes.", "SrTiO₃'s permittivity between ±1 MV/cm at room temperature, from a fit that is probably extrapolated, and which of two directions in rutile a field lowers more, in r²SCAN+rVV10, PBEsol and the LDA: 1 value is off by 39%, 54% and 17%, or with signs 39%, 54% and 17% (mark 30%); the sign is right in 1, 1 and 1 of 1 (mark 100%). That misses.", "Undoped oxides' soft modes at room temperature, in r²SCAN+rVV10, PBEsol and the LDA: 11 values are off by a mean 17%, 27% and 15%, or with signs −14%, −27% and −9% (mark 15%). That misses.", "Undoped oxides' lattice constants at room temperature, in r²SCAN+rVV10, PBEsol and the LDA: 12 values are off by a mean 0.2%, 0.3% and 1.2%, or with signs −0.2%, −0.3% and −1.2% (mark 0.5%). That passes.", "Undoped oxides' optical permittivity, which for the first method is PBEsol's on its structure, in r²SCAN+rVV10, PBEsol and the LDA: 7 values are off by a mean 15%, 16% and 15%, or with signs 15%, 16% and 15% (mark 10%). That misses.", "Undoped oxides' gaps, mostly optical ones, in HSE06, the dielectric-dependent hybrid, r²SCAN+rVV10, PBEsol and the LDA: 18 values are off by a mean 8%, 6%, 29%, 42% and 40%, or with signs −2.6%, 3.0%, −29%, −42% and −40% (mark 10%); 11 changes are off by 38%, 20%, 38%, 48% and 43% of their mean size (mark 50%); the sign is right in 10, 11, 10, 9 and 10 of 11 (mark 80%). That passes.", "Undoped SrTiO₃ is slightly ferroelectric here in r²SCAN+rVV10 and PBEsol, but not in the LDA, so a change that undoes this can raise its permittivity. The real crystal isn't polar even when cold, because of its ions' quantum motion, which is left out here.", "A ferroelectric cell's permittivity is that of one frozen domain. So a dopant or strain that makes it more polar can lower it here, and yet raise it at room temperature, by bringing the Curie point nearer. No such permittivity has a check against measurements.", "A finer k-mesh moved a soft mode's force constant by up to 0.1 eV/Å² in rutile, anatase and SrTiO₃, which is about 3% of a permittivity of 100, and 30% of one of 1,000. Equivalent axes can differ by as much. Four cases were repeated whole on finer meshes, which moved their gaps by under 1%.", "In the first 63 repeats in Quantum ESPRESSO, with other potentials, PBEsol's 1/ε differed by a median 3%. Soft crystals differed more: KTaO₃'s permittivity was about 330 here and 2,500 there, and BaO's 109 and 75.", "A doped cell is one arrangement, and not an average over them. So the arrangement, and the cell's shape, can decide the sign of a change, and of a trend with the share.", "The learned potential slightly favours polar forms. Of the first 135 cells that were searched again from another seed, two ended lower, by 1 and 4 meV per formula unit. "], "doubts": ["Some of these results are doubtful; see the notes after them."], "principal_static_permittivities": {"PBEsol": [58.6, 142, 550], "LDA": [103, 112, 228]}, "optical_permittivity_along_a_b_c": {"PBEsol": [5.63, 5.72, 5.6], "LDA": [5.84, 5.8, 5.68]}, "along c (the most polarisable axis in PBEsol)": {"static_permittivity's_numerical_range": {"PBEsol": [389, 1230], "LDA": [200, 272]}, "permittivity_between_fields_of_±1_MV_per_cm": {"PBEsol": 147, "LDA": 124}, "polarisation_gained_in_each_field_uC_per_cm2": {"PBEsol": [15.65, 10.25], "LDA": [11.84, 9.96]}, "energy_stored_in_each_field_J_per_cm3": {"PBEsol": [3.71, 3.78], "LDA": [4.52, 3.97]}}, "soft_mode_along_a_b_c_per_cm": {"PBEsol": [146, 98, 41], "LDA": [119, 125, 76]}, "its_share_of_the_ions'_permittivity": {"PBEsol": [0.12, 0.27, 0.43], "LDA": [0.13, 0.23, 0.32]}, "the_cell's_lowest_and_highest_optical_vibration_per_cm": {"PBEsol": [27, 2951]}, "gap_eV": {"PBEsol": 1.98, "LDA": 1.95, "HSE06": 3.47, "dielectric-dependent hybrid": 3.54}, "dielectric-dependent_hybrid's_share_of_exact_exchange": 0.177, "space_group": {"r²SCAN+rVV10": "P1, with a polar distortion", "PBEsol": "P1, with a polar distortion", "LDA": "P1, with a polar distortion"}, "a_b_c_A": {"PBEsol": [3.964, 3.885, 3.918], "LDA": [3.919, 3.848, 3.881]}, "angles_deg": {"PBEsol": [89.8, 89.9, 89.9], "LDA": [89.8, 89.9, 89.9]}, "volume_per_formula_unit_A3": {"PBEsol": 60.34, "LDA": 58.52}, "polarisation_of_the_ions'_shifts_by_formal_charges_uC_per_cm2": {"PBEsol": 11.6, "LDA": 8.2}, "changes": {"from": "perovskite SrTiO₃, stress-free", "the permittivity between fields of ±1 MV/cm along the most polarisable axis": {"PBEsol": -120.0, "LDA": -71.0, "methods_agree_on_the_sign": "yes"}, "the gap, in eV": {"PBEsol": -0.14, "LDA": -0.03, "HSE06": -0.02, "dielectric-dependent hybrid": 0.12, "methods_agree_on_the_sign": "no"}}, "notes_on_the_results": {"doubts": ["In r²SCAN+rVV10 and PBEsol a vibration that carries a dipole is so soft that the static permittivity along c (the most polarisable axis in PBEsol) is uncertain by more than 20%.", "In PBEsol a field of 1 MV/cm seems to switch the cell to another polarisation or form, which may even lie slightly lower, so the permittivity between the fields includes that jump, and may not be reversible.", "In r²SCAN+rVV10, PBEsol and the LDA the cell is polar, so its permittivity may be a frozen ferroelectric's, and far from that at room temperature.", "In PBEsol a vibration is so flat that the space group, and the directions of any tilts or polarisation, aren't settled."]}, "run_times": ["a search with the learned potential PET-MAD (41 atoms): 344 s on 16 vCPUs (AMD EPYC).", "PBEsol relaxation in VASP, 6 runs (41 atoms): 629 to 1,308 s each on 32 vCPUs (AMD EPYC, Intel Xeon).", "PBEsol forces on displaced atoms in VASP, 15 runs (41 atoms): 1,049 to 2,210 s each on 32 vCPUs (AMD EPYC, Intel Xeon).", "r²SCAN+rVV10 relaxation in VASP, 2 runs (41 atoms): 1,300 to 1,576 s each on 32 vCPUs (AMD EPYC).", "PBEsol permittivity and Born charges by perturbation theory in VASP, 2 runs (41 atoms): 1,424 to 1,692 s each on 32 vCPUs (AMD EPYC).", "r²SCAN+rVV10 forces on displaced atoms in VASP, 12 runs (41 atoms): 732 to 1,698 s each on 32 vCPUs (AMD EPYC, Intel Xeon).", "r²SCAN+rVV10 relaxation under constant forces in VASP, 6 runs (41 atoms): 786 to 2,560 s each on 32 vCPUs (AMD EPYC, Intel Xeon).", "r²SCAN+rVV10 levels on a fine mesh in VASP (41 atoms): 650 s on 32 vCPUs (Intel Xeon).", "PBEsol relaxation under constant forces in VASP, 2 runs (41 atoms): 687 to 917 s each on 32 vCPUs (AMD EPYC, Intel Xeon).", "PBEsol levels on a fine mesh in VASP, 2 runs (41 atoms): 621 to 837 s each on 32 vCPUs (AMD EPYC, Intel Xeon).", "LDA relaxation in VASP (41 atoms): 835 s on 32 vCPUs (AMD EPYC).", "LDA forces on displaced atoms in VASP, 6 runs (41 atoms): 223 to 1,194 s each on 32 vCPUs (AMD EPYC, Intel Xeon).", "LDA permittivity and Born charges by perturbation theory in VASP (41 atoms): 1,600 s on 32 vCPUs (AMD EPYC).", "LDA relaxation under constant forces in VASP, 2 runs (41 atoms): 680 to 871 s each on 32 vCPUs (AMD EPYC).", "LDA levels on a fine mesh in VASP (41 atoms): 538 s on 32 vCPUs (AMD EPYC).", "HSE06 single point in VASP (41 atoms): 1,213 s on 32 vCPUs (AMD EPYC).", "dielectric-dependent hybrid single point in VASP (41 atoms): 1,236 s on 32 vCPUs (AMD EPYC)."]}